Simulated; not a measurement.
{"formula": "Ca2Pt3ZnSi4", "space_group": "P-4m2", "property": "electron–phonon coupling and superconductivity", "method": {"name": "Harmonic phonons and their coupling to the electrons by linear response in PBEsol, with spin–orbit coupling, and then the isotropic Eliashberg equations, with an assumed μ* of 0.13, the conventional value (arXiv:cond-mat/9604124), which we take at the phonons' root mean square energy", "program": "dft", "known_error": "In our tests on 11 heavy superconductors it gave 0.4 to 3.4 times the measured transition temperatures, and typically 0.8 times."}, "notes": ["The mesh of phonons stands for a supercell 12 Å wide. The electrons' smearing of 0.4 eV, with which the phonons were calculated, can hide a weak charge-density wave. For the sums over the Fermi surface, the phonons and their coupling were interpolated onto a much denser mesh.", "Our own script gets the gap at 0 K, which is Δ and not 2Δ, from the isotropic transition by Mitrović's fit, the coherence length from that gap, and the penetration depth from λ and the plasma energy, as means over directions for a crystal without defects.", "It's in PBEsol since we don't run r²SCAN's linear response with spin–orbit coupling."], "caution": "Some of these results are doubtful; see the notes after them.", "structure": {"cell": {"a": 4.161, "c": 10.056}, "sites": [["Ca", "2g", 0, 0.5, 0.25], ["Pt", "1a", 0, 0, 0], ["Pt", "2g", 0, 0.5, 0.6236], ["Zn", "1b", 0.5, 0.5, 0], ["Si", "1c", 0.5, 0.5, 0.5], ["Si", "1d", 0, 0, 0.5], ["Si", "2g", 0, 0.5, 0.8625]], "relaxed_in": "r²SCAN", "starting_structure": "a calculated one from the Alexandria database"}, "values": {"electron_phonon_coupling_lambda": 0.53, "lambda_by_the_element_that_moves": {"Ca": 0.05, "Pt": 0.28, "Zn": 0.05, "Si": 0.15}, "three_lowest_branches_share_of_lambda_percent": 32, "most_strongly_coupled_share_of_the_zone_that_gives_half_of_lambda_percent": 47, "superconducting_temperature_K": 1.2, "superconducting_temperature_at_other_mu_star_K": {"0.10": 1.9, "0.16": 0.65}, "superconducting_temperature_anisotropic_K": 1.2, "superconducting_temperature_by_mcmillans_formula_K": 1.5, "superconducting_temperature_by_allen_and_dynes_formula_K": 1.5, "superconducting_gap_meV": 0.18, "gap_spread_percent": 16, "london_penetration_depth_nm": 50, "coherence_length_nm": 490, "sommerfeld_coefficient_with_phonon_enhancement_mJ_per_K2_per_mol_of_formula_units": 14, "states_of_both_spins_at_fermi_level_per_eV_per_atom": 0.39, "plasma_energy_eV": 4.9, "root_mean_square_fermi_speed_1e6_m_per_s": 0.63, "coupling_weighted_logarithmic_mean_phonon_energy_meV": 13, "coupling_weighted_root_mean_square_phonon_energy_meV": 21, "lambda_times_mean_square_phonon_energy_meV2": 240, "phonon_energy_below_which_half_of_lambda_lies_meV": 10, "highest_phonon_energy_meV": 46}, "ground_state": {"method": "r²SCAN", "program": "dft", "energy_above_hull_meV_per_atom": 0, "magnetic_order": "none"}, "notes_on_the_results": {"notes": ["The values aren't for the structure given, but for the one to which it relaxes again in PBEsol without spin–orbit coupling, where its volume is 1.4% smaller.", "The anisotropic transition temperature is from equations that let the gap vary over the Fermi surface, and follow the density of states away from the Fermi level. At a quarter of that temperature, the middle 90% of the states at the Fermi level have gaps of 0.17 to 0.20 meV, a spread of 16% of their mean.", "With an eighth of the points on the mesh for the Fermi surface, λ comes out within 1%, and the transition within 0.1 K. The full mesh's density of states is within 3% of the converged one. The phonons' own mesh wasn't refined. At q = (0, 0, 0.5), q = (0.5, 0, 0.5) and q = (0.5, 0.5, 0.5) in the reciprocal axes of the cell that is given, where a distortion would double the primitive cell, the phonons are merely interpolated, so an instability there could be missed."]}, "run_times": {"this_property": ["PBEsol single point, 2 runs (10 atoms): 12 s (64 k-points) and 29 s (576 k-points) on 4 vCPUs (Intel Xeon).", "PBEsol relaxation (10 atoms, 256 k-points, 5 steps): 26 s on 4 vCPUs (Intel Xeon).", "PBEsol+SOC DFPT electron–phonon coupling with its ground state, Boltzmann resistivity and Eliashberg equations (10 atoms, 216 k-points, 8-point q-mesh, 4,096-point fine k- and q-mesh): 2.5 h on 60 vCPUs (Intel Xeon).", "Together these used 152 vCPU-hours."]}}